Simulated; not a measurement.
{"formula": "K3NaSn3Se8", "space_group": "P4/nbm", "property": "an insulator's quasiparticle gap, with spin–orbit coupling", "method": {"name": "G₀W₀ with spin–orbit coupling, starting from the crystal as relaxed in r²SCAN+rVV10", "program": "dft", "run_in": "G₀W₀ with spin–orbit coupling", "as_run": ["G₀W₀ from r²SCAN, by the DFT code, on the structure that r²SCAN+rVV10 relaxed in the DFT code, with the screening's full dependence on frequency and without phonons. Each band edge is then moved as spin–orbit coupling moves it in r²SCAN."], "by_quantity": ["band gap, least direct gap: G₀W₀ from r²SCAN, plus r²SCAN's shift by spin–orbit coupling"], "in_general": "One step of many-body perturbation theory corrects the band edges, usually r²SCAN's. With elements beyond Ni, each then moves as spin–orbit coupling moves it in r²SCAN. Excitons and phonons are left out. On 23 heavy-atom crystals it missed measured gaps by 0.2 eV on average and 0.9 at worst, mostly too wide. Beyond those, CsF's was 0.8 too narrow. Copper's filled d levels make gaps about 1 eV too narrow, probably partly because our basis is incomplete. The DFT code calculates the quasiparticle levels, and r²SCAN's with and without the coupling. Our own scripts extrapolate the first in plane waves and k-points, interpolate them onto the crystal's denser bands, and add the coupling's effect.", "caveats": ["No parameter was fitted to measurement, but r²SCAN is G₀W₀'s usual start here because it came nearest to measured gaps in tests, which may have included this crystal."]}, "notes": ["G₀W₀ from r²SCAN, by the DFT code, on the structure that r²SCAN+rVV10 relaxed in the DFT code, with the screening's full dependence on frequency and without phonons. Each band edge is then moved as spin–orbit coupling moves it in r²SCAN."], "caution": "Some of these results are doubtful; see the notes after them.", "values": {"band_gap_by_G₀W₀_plus_r²SCAN's_shift_by_spin–orbit_coupling_in_eV": 2.86, "least_direct_gap_by_G₀W₀_plus_r²SCAN's_shift_by_spin–orbit_coupling_in_eV": 2.87, "excess_of_the_least_direct_gap_over_the_band_gap_by_G₀W₀_plus_r²SCAN's_shift_by_spin–orbit_coupling_in_eV": 0.01}, "structure": {"origin_choice": 2, "cell": {"a": 8.1, "c": 13.712}, "sites": [["K", "2a", 0.25, 0.25, 0], ["K", "4g", 0.25, 0.25, 0.2743], ["Na", "2c", 0.75, 0.25, 0], ["Sn", "2d", 0.75, 0.25, 0.5], ["Sn", "4h", 0.75, 0.25, 0.2445], ["Se", "8m", 0.0671, 0.9329, 0.145], ["Se", "8m", 0.0837, 0.9163, 0.6232]], "relaxed_in": "r²SCAN+rVV10", "starting_structure": "a measured one from the Crystallography Open Database"}, "notes_on_the_results": {"notes": ["Band gap in G₀W₀, with spin–orbit coupling: 2.86 eV, indirect, from Z to Γ. At their nearest, the two edges' k-points lie 0.23 Å⁻¹ apart. The least direct gap is 2.87 eV, at Γ. Other k-points, in another valley or along a flat band, lie so near an edge in energy that whether the gap is direct is too close to tell. Without the coupling the band gap is 2.94 eV. The steps and the error that follow are of that gap.", "In r²SCAN without rVV10, G₀W₀'s two edge states lie 1.88 eV apart. With bare exact exchange in place of r²SCAN's exchange and correlation they would lie 8.1 eV apart, so screening takes back 5.1 eV. The quasiparticles' weights Z are 0.75 at the top and 0.79 at the bottom.", "Convergence: 8 k-points, with the screening and the empty bands cut off at 100 eV, give an unconverged 2.92 eV. Extrapolating the mesh, from 4 and 8 points, changes that by +0.01 eV. Extrapolating the basis, by runs with harder PAW files and cutoffs of up to 260 eV on a coarser mesh, and by a remainder that is fitted to higher cutoffs in small cells, changes it by +0.01 eV. An edge lies between the mesh's points, where the correction is interpolated. The numerical error is about ±0.06 eV, mostly from the basis."], "on_the_method": {"caveats": ["An edge lies between the mesh's points, where the correction is interpolated. The numerical error is about ±0.06 eV, mostly from the basis."], "uncertainty_of_the_calculation": {"band gap": "0.06 eV"}}}, "run_times": {"this_calculation": ["G₀W₀@r²SCAN quasiparticle energies with their ground state, 2 runs (30 atoms): 50 s (1 k-point, 2,428 bands, 105 eV screening cutoff) and 85 s (4 k-points, 2,249 bands, 100 eV screening cutoff) on 16 vCPUs (Intel Xeon).", "G₀W₀@r²SCAN quasiparticle energies with their ground state, 3 runs (30 atoms): from 73 s (8 k-points, 2,249 bands, 100 eV screening cutoff) to 5.0 min (1 k-point, 8,794 bands, 260 eV screening cutoff) on 60 vCPUs, summing to 8.1 min.", "G₀W₀@r²SCAN quasiparticle energies with their ground state (30 atoms, 1 k-point, 2,249 bands, 100 eV screening cutoff): 92 s on 4 vCPUs (Intel Xeon).", "r²SCAN+rVV10 single point with band energies (30 atoms, 18 k-points, bands at 1 k-point): 26 s on 4 vCPUs (Intel Xeon).", "r²SCAN single point (30 atoms, 18 k-points): 52 s on 4 vCPUs (Intel Xeon).", "r²SCAN single point (30 atoms, 75 k-points): 21 s on 16 vCPUs (Intel Xeon).", "r²SCAN single point with band energies, 2 runs (30 atoms, 18 k-points): 60 s (bands at 28 k-points) and 67 s (bands at 46 k-points) on 16 vCPUs (Intel Xeon).", "r²SCAN+SOC single point with band energies (30 atoms, 18 k-points, with a search for the band edges over many further k-points): 67 s on 16 vCPUs (Intel Xeon).", "Together these used 9.9 vCPU-hours."]}}